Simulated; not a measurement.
{"material": "amorphous Ti₀.₇Hf₀.₃O₂ on GaN", "family": "amorphous insulators on GaN and silicon carbide", "design": {"channel": "GaN", "host": "Ti", "guest": "Hf", "share": 0.3, "nitrogen": 0}, "what": "one cell of amorphous Ti₀.₇Hf₀.₃O₂", "formula": "Hf10Ti24O68", "method": "Quenched from the melt with the learned potential PET-MAD, which also gave the vibrations, and relaxed with its cell in r²SCAN (our DFT code). The gap with vibrations is from one snapshot, so its difference from the gap at rest is noisy. A gap is at Γ. It passes over one filled level for every 20 anions, and up to as many empty ones that are spread over fewer than ten atoms. The number of empty levels that are passed over is 0 in r²SCAN, 1 in HSE06, and in dielectric-dependent PBE0 0 at rest and 0 in the snapshot. So those four gaps may not all end on the same level. With no empty level passed over in each, and the same filled ones, the gaps would be 3.23, 4.42, 5.00 and 5.01 eV. Our DFT code is version 0.2.0, and VASP is version 6.6.1, in our patched build r10. PET-MAD gives forces in two ways, as the gradient of its energy and by a quicker direct prediction, which needn't agree with it. This cell was quenched with the gradient, and the glasses in the method's own check against measurements with the direct forces. The optical permittivity is from r²SCAN in VASP.", "check_against_measurements": {"summary": "Barriers for holes were compared with 18 photoemission values from three groups, mostly of simple oxides on GaN. A change of insulator within one group's values was 0.63 eV off, against 1.03 eV for predicting no change, but among the metal oxides alone it was hardly better than predicting no change. Barriers for electrons failed the same check (1.6 eV off, no better than no change), and oxynitrides, the interface's own dipole and the other properties are unchecked.", "properties": {"barrier for holes": {"bar": "missed, with an error in a change of 0.63 eV, where 0.5 was allowed and predicting no change gives 1.03", "least_change_taken_as_resolved": "0.65 eV"}}, "failed": {"barrier for electrons": "an error in a change of 1.63 eV, against a bar of 0.50 and 1.60 for predicting no change"}}, "known_limit": "Against 12 measured cases on GaN and SiC, ten of this method's conduction edges were within about 0.8 eV, as often high as low. MgO's was about 3 eV too low, and that of an oxide of Al and Ti 1.5 eV too high. So a change in the barrier for electrons between insulators was no better than predicting none.", "caveats": ["By our own rule, a cell is partly crystallised if its cations' strongest Bragg peak is over half a perfect crystal's. Glassy ones have 0.15 to 0.4 of it, and some lie between.", "The hybrid's gaps of these glasses can miss those of real films by about 2 eV either way. Silica's is 9.9 eV against a measured 8.9 (Afanas'ev and Stesmans, 2000), and MgO's barriers on GaN are 2.3 eV for holes and 0.1 for electrons, against a measured 1.2 and 2.8 (Supardan and colleagues, 2019)."], "quench_ps": 13.8, "partly_crystallised": false, "density_g_cm3": 4.89, "optical_permittivity_zz": 4.34, "gap_ev": {"r2scan": 3.227, "hse06": 4.495, "dielectric_dependent_pbe0": 5.003, "dielectric_dependent_pbe0_with_vibrations": 5.009}, "cations": {"Hf": {"anions_around": 6.5, "median_bond_angstrom": 2.127}, "Ti": {"anions_around": 5.208, "median_bond_angstrom": 1.908}}, "largest_force_left_ev_angstrom": 0.061, "structure_from_learned_potential": {"lattice_angstrom": [[11.153, 0.0, 0.0], [0.0, 11.153, 0.0], [0.0, 0.0, 11.153]], "sites_fractional": [["Hf", 0.7681, 0.5826, 0.886], ["O", 0.0766, 0.774, 0.3606], ["Ti", 0.6431, 0.818, 0.7016], ["O", 0.0706, 0.4257, 0.2951], ["Ti", 0.4418, 0.2369, 0.3522], ["O", 0.8449, 0.8621, 0.2787], ["O", 0.8419, 0.8165, 0.6225], ["Ti", 0.2333, 0.3567, 0.2669], ["O", 0.2352, 0.6156, 0.315], ["O", 0.1951, 0.9635, 0.2859], ["O", 0.2705, 0.2027, 0.3132], ["Ti", 0.3947, 0.4657, 0.697], ["O", 0.1635, 0.723, 0.9276], ["O", 0.877, 0.9698, 0.9863], ["O", 0.4571, 0.6577, 0.3905], ["Ti", 0.4427, 0.8585, 0.0542], ["Ti", 0.4485, 0.2024, 0.8188], ["Ti", 0.839, 0.2821, 0.9549], ["Hf", 0.1746, 0.7939, 0.2206], ["Hf", 0.7554, 0.0801, 0.6676], ["O", 0.3064, 0.5053, 0.9542], ["O", 0.4244, 0.7137, 0.9915], ["O", 0.5716, 0.1353, 0.6822], ["O", 0.3128, 0.2379, 0.9031], ["O", 0.7673, 0.247, 0.6], ["O", 0.46, 0.4904, 0.543], ["O", 0.6867, 0.5429, 0.0383], ["O", 0.8514, 0.568, 0.7034], ["O", 0.4938, 0.8781, 0.6937], ["Hf", 0.0588, 0.3598, 0.4895], ["O", 0.9949, 0.8756, 0.8107], ["Ti", 0.3154, 0.6519, 0.8929], ["Ti", 0.9278, 0.1285, 0.3984], ["Hf", 0.037, 0.471, 0.0995], ["O", 0.6484, 0.725, 0.5467], ["O", 0.8726, 0.3948, 0.0702], ["O", 0.3719, 0.8253, 0.2101], ["Hf", 0.6913, 0.0346, 0.9631], ["Hf", 0.2283, 0.0493, 0.4274], ["O", 0.6546, 0.9648, 0.5608], ["Ti", 0.6862, 0.1701, 0.2126], ["O", 0.0861, 0.6369, 0.1523], ["O", 0.7096, 0.9445, 0.7931], ["Ti", 0.8281, 0.3941, 0.6697], ["O", 0.9053, 0.2963, 0.4126], ["O", 0.8841, 0.5596, 0.2179], ["O", 0.741, 0.4542, 0.5256], ["O", 0.5417, 0.1269, 0.9214], ["Ti", 0.4476, 0.8148, 0.3598], ["Ti", 0.9665, 0.059, 0.8707], ["O", 0.6555, 0.5564, 0.3019], ["O", 0.7491, 0.1398, 0.3705], ["O", 0.6602, 0.6953, 0.8059], ["O", 0.5653, 0.2945, 0.4447], ["O", 0.391, 0.3941, 0.2963], ["Ti", 0.489, 0.023, 0.6059], ["O", 0.5251, 0.1643, 0.234], ["O", 0.9599, 0.0852, 0.2475], ["O", 0.7924, 0.1474, 0.8406], ["Ti", 0.7264, 0.3045, 0.434], ["Ti", 0.2715, 0.9799, 0.824], ["O", 0.4043, 0.6127, 0.7617], ["O", 0.1897, 0.3651, 0.1098], ["O", 0.265, 0.6428, 0.5553], ["O", 0.9418, 0.0636, 0.7016], ["O", 0.4065, 0.1034, 0.47], ["O", 0.1334, 0.9506, 0.5614], ["O", 0.7844, 0.3974, 0.8337], ["Ti", 0.219, 0.3783, 0.9027], ["O", 0.0685, 0.4385, 0.9265], ["Hf", 0.6067, 0.5712, 0.4692], ["Hf", 0.7606, 0.8514, 0.4403], ["O", 0.0145, 0.5391, 0.5036], ["Ti", 0.9219, 0.6594, 0.5874], ["O", 0.9793, 0.1997, 0.9561], ["Ti", 0.8983, 0.9569, 0.1651], ["O", 0.5957, 0.8654, 0.3526], ["O", 0.2471, 0.4091, 0.7386], ["O", 0.3602, 0.077, 0.7214], ["Ti", 0.3186, 0.5494, 0.4319], ["O", 0.1332, 0.0472, 0.8601], ["O", 0.8829, 0.9958, 0.4988], ["Ti", 0.2233, 0.7964, 0.5893], ["O", 0.3404, 0.8781, 0.4787], ["O", 0.3402, 0.9486, 0.9668], ["O", 0.4898, 0.3568, 0.7689], ["O", 0.5905, 0.8962, 0.0221], ["O", 0.9785, 0.3532, 0.6523], ["O", 0.0841, 0.1685, 0.4617], ["O", 0.231, 0.4029, 0.4575], ["Hf", 0.0101, 0.6115, 0.3336], ["O", 0.908, 0.6687, 0.9497], ["O", 0.7357, 0.0234, 0.1523], ["Ti", 0.0195, 0.7864, 0.9511], ["O", 0.0583, 0.7473, 0.6235], ["O", 0.7222, 0.2133, 0.0483], ["O", 0.8581, 0.6863, 0.435], ["Ti", 0.9859, 0.911, 0.6416], ["O", 0.7198, 0.3338, 0.2585], ["O", 0.2628, 0.8336, 0.7408], ["Ti", 0.7427, 0.489, 0.1817], ["O", 0.0427, 0.8656, 0.1041]]}, "structure_after_r2scan": {"lattice_angstrom": [[11.216, 0.274, 0.053], [0.274, 11.125, 0.212], [0.053, 0.212, 10.955]], "sites_fractional": [["Hf", 0.7845, 0.5668, 0.8993], ["O", 0.0872, 0.7615, 0.3657], ["Ti", 0.648, 0.8167, 0.714], ["O", 0.0648, 0.4346, 0.2876], ["Ti", 0.4369, 0.237, 0.3527], ["O", 0.8542, 0.8557, 0.2837], ["O", 0.8437, 0.8133, 0.6304], ["Ti", 0.2318, 0.3704, 0.2559], ["O", 0.258, 0.6105, 0.2874], ["O", 0.2, 0.9572, 0.2879], ["O", 0.2668, 0.2103, 0.3056], ["Ti", 0.3961, 0.4695, 0.6992], ["O", 0.1813, 0.7337, 0.9482], ["O", 0.8724, 0.9644, 0.9928], ["O", 0.4548, 0.6676, 0.3969], ["Ti", 0.451, 0.8464, 0.0473], ["Ti", 0.4411, 0.2021, 0.8244], ["Ti", 0.8333, 0.276, 0.955], ["Hf", 0.1824, 0.7877, 0.2205], ["Hf", 0.7522, 0.0776, 0.6695], ["O", 0.3103, 0.5159, 0.9165], ["O", 0.4418, 0.7064, 0.9758], ["O", 0.5672, 0.1352, 0.6876], ["O", 0.304, 0.2427, 0.9061], ["O", 0.7673, 0.2449, 0.6006], ["O", 0.4606, 0.484, 0.5392], ["O", 0.6742, 0.557, 0.0417], ["O", 0.8594, 0.5598, 0.7089], ["O", 0.4961, 0.8831, 0.7112], ["Hf", 0.0569, 0.3573, 0.4806], ["O", 0.9989, 0.8662, 0.823], ["Ti", 0.3309, 0.6693, 0.8701], ["Ti", 0.9268, 0.1303, 0.4017], ["Hf", 0.0239, 0.4907, 0.083], ["O", 0.6486, 0.7298, 0.559], ["O", 0.8641, 0.4121, 0.0461], ["O", 0.3779, 0.8213, 0.2037], ["Hf", 0.6883, 0.0326, 0.9709], ["Hf", 0.2282, 0.0488, 0.424], ["O", 0.6525, 0.9669, 0.5647], ["Ti", 0.6822, 0.1727, 0.218], ["O", 0.0737, 0.6499, 0.1527], ["O", 0.7101, 0.9446, 0.8011], ["Ti", 0.8271, 0.3894, 0.6676], ["O", 0.9011, 0.2994, 0.4084], ["O", 0.8737, 0.5626, 0.2104], ["O", 0.7333, 0.4543, 0.5299], ["O", 0.5358, 0.1264, 0.9324], ["Ti", 0.4488, 0.8233, 0.358], ["Ti", 0.9661, 0.0521, 0.8763], ["O", 0.6518, 0.5636, 0.3116], ["O", 0.7495, 0.1429, 0.3762], ["O", 0.6798, 0.6932, 0.8194], ["O", 0.562, 0.2873, 0.4449], ["O", 0.3912, 0.3961, 0.2926], ["Ti", 0.4876, 0.0256, 0.6136], ["O", 0.5219, 0.165, 0.234], ["O", 0.9571, 0.0869, 0.249], ["O", 0.7903, 0.1458, 0.844], ["Ti", 0.7192, 0.3084, 0.4353], ["Ti", 0.271, 0.9697, 0.8177], ["O", 0.4217, 0.6241, 0.7376], ["O", 0.1899, 0.394, 0.0975], ["O", 0.2604, 0.6377, 0.5404], ["O", 0.9387, 0.0559, 0.7067], ["O", 0.4018, 0.1019, 0.47], ["O", 0.1306, 0.9447, 0.5613], ["O", 0.7737, 0.3914, 0.8298], ["Ti", 0.2169, 0.3891, 0.889], ["O", 0.0642, 0.4414, 0.9105], ["Hf", 0.6017, 0.5823, 0.4806], ["Hf", 0.7584, 0.8546, 0.4451], ["O", 0.0116, 0.5374, 0.5006], ["Ti", 0.9276, 0.6551, 0.5954], ["O", 0.9738, 0.1893, 0.9656], ["Ti", 0.901, 0.9588, 0.1697], ["O", 0.5979, 0.8666, 0.3533], ["O", 0.248, 0.4114, 0.7196], ["O", 0.354, 0.0806, 0.7238], ["Ti", 0.324, 0.5416, 0.4192], ["O", 0.1327, 0.0402, 0.8555], ["O", 0.8805, 0.9948, 0.5045], ["Ti", 0.2228, 0.7886, 0.584], ["O", 0.3409, 0.8782, 0.4829], ["O", 0.3463, 0.9441, 0.96], ["O", 0.4893, 0.3536, 0.7746], ["O", 0.5969, 0.8904, 0.0313], ["O", 0.9773, 0.3426, 0.6472], ["O", 0.0825, 0.1666, 0.4603], ["O", 0.2267, 0.4058, 0.4476], ["Hf", 0.992, 0.6197, 0.3292], ["O", 0.9297, 0.6441, 0.9628], ["O", 0.7341, 0.0241, 0.1626], ["Ti", 0.0299, 0.776, 0.9684], ["O", 0.061, 0.7405, 0.6314], ["O", 0.7175, 0.2167, 0.0515], ["O", 0.8523, 0.6868, 0.4423], ["Ti", 0.9852, 0.9036, 0.6472], ["O", 0.7144, 0.3379, 0.2553], ["O", 0.2671, 0.8163, 0.7418], ["Ti", 0.7315, 0.497, 0.1847], ["O", 0.0482, 0.8742, 0.1078]]}, "run_times": ["r²SCAN and HSE06 on the channel's crystal in our DFT code (4 atoms): 11 s on 16 vCPUs (Intel Xeon).", "melt and quench of the insulator on the channel with PET-MAD, 10 runs (285 atoms): 932 to 2,369 s each on 16 vCPUs (AMD EPYC, Intel Xeon).", "r²SCAN relaxation of the stack in our DFT code, 10 runs (375 atoms): 422 to 1,216 s each on 16 vCPUs (AMD EPYC, Intel Xeon).", "melt, quench and vibrations of the glass with PET-MAD, on its energy's gradient, 6 runs (102 atoms): 4,078 to 4,319 s each on 4 vCPUs (AMD EPYC).", "r²SCAN relaxation of the glass in our DFT code, 6 runs (102 atoms): 180 to 432 s each on 16 vCPUs (AMD EPYC).", "levels of the glass in our DFT code, once with HSE06 and twice with dielectric-dependent PBE0, 6 runs (102 atoms): 377 to 1,117 s each on 16 vCPUs (AMD EPYC, Intel Xeon)."]}